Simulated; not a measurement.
{"formula": "RbTi2Br9", "space_group": "P2/c", "property": "point defect", "of": {"defect": "Al on Ti's site"}, "method": {"name": "r²SCAN+rVV10 supercell at one k-point, searched from several starting structures in PBEsol, corrected for its size, and set against HSE06's band edges", "program": "VASP 6.6.1, with our DFT code for the band edges and the permittivity, and pydefect 0.10.1 for the correction", "known_error": "Twenty-four acceptors' levels were 0.26 eV from measured ones on average, and mostly too deep, and localised holes were up to 0.8 eV too deep; formation energies were 0.5 eV off for Schottky and Frenkel pairs, nearly all in halides, and a like calculation of neutral oxygen vacancies was 0.8 eV off."}, "notes": ["Charges from +1 to −1 were calculated, in a supercell of 48 atoms whose images lie 11.6 Å apart. There, at one mean-value k-point, away from Γ, VASP relaxed eight defect structures with PBEsol, and then, with r²SCAN+rVV10, the best at each charge that the defect held. A relaxation stops, often at its first step in the second functional, once it is predicted to gain under 4 meV more in the first or 8 meV in the second, and that gain is counted. One that runs out of steps may have up to 50 meV left. The size correction (after Kumagai and Oba) uses a static permittivity of 6.6 to 10.7 by axis.", "The remaining notes are on the crystal's structure and ground state.", "The gap of a halide in r²SCAN+rVV10 is typically 25 to 35% too narrow, by our tests."], "caution": "Some of these results are doubtful; see the notes after them.", "values": {"host_band_gap_eV": 2.69, "stable_charges": [0, -1], "further_charges_may_be_stable": true, "transition_levels": [{"charges": "0/-1", "above_valence_band_eV": 1.23, "below_conduction_band_eV": 1.46, "kind": "hole localised at the defect"}], "formation_energy_with_fermi_level_at_valence_band_top_eV": {"0": 1.66, "-1": 2.89}, "formation_energy_with_fermi_level_in_mid_gap_eV": 1.54, "growth_for_these_energies": {"chemical_potentials_from_elements_at_0_K_eV": {"Al": -2.38, "Ti": -2.96}, "in_equilibrium_with": ["the phases into which the crystal would decompose, in its place", "solid Rb₂TiBr₆ (structure by analogy)", "solid TiBr₄ (structure by analogy)", "solid TiBr₃ from the Materials Project", "solid RbAlBr₄ (structure by analogy)"]}, "unpaired_electrons": {"0": 1, "-1": 0}, "capture_of_a_carrier": {"charge_before": 0, "captures": "electron", "zero_phonon_line_eV": 1.46, "relaxation_energy_eV": 0.74, "mean_phonon_energy_meV": 21, "huang_rhys_factor": 34.2, "classical_barrier_to_nonradiative_capture_eV": 0.18, "emission_peak_if_radiative_eV": 0.73, "emission_width_at_300_K_eV": 0.47}}, "structure": {"cell": {"a": 9.571, "b": 6.518, "c": 12.564, "beta": 113.09}, "sites": [["Rb", "2e", 0, 0.0856, 0.25], ["Ti", "4g", 0.3233, 0.245, 0.6321], ["Br", "2f", 0.5, 0.4571, 0.25], ["Br", "4g", 0.1067, 0.3985, 0.6534], ["Br", "4g", 0.2036, 0.0782, 0.0553], ["Br", "4g", 0.2944, 0.4022, 0.4541], ["Br", "4g", 0.4112, 0.0904, 0.8443]], "relaxed_in": "r²SCAN+rVV10", "starting_structure": "a guess, made by putting other elements into another crystal's structure, and relaxing or resizing it with learned potentials"}, "ground_state": {"method": "r²SCAN+rVV10", "program": "our DFT code", "energy_above_hull_meV_per_atom": 5, "magnetic_order": "none"}, "notes_on_the_results": {"notes": ["Aligned by the mean electrostatic potential, HSE06's valence-band top lies 0.44 eV below r²SCAN+rVV10's, and its conduction-band bottom 0.43 eV above r²SCAN+rVV10's, whose gap is 1.82 eV with the supercell's settings. Unless it is said below, a deep level stays put while those edges move, so its depth changes by that edge's shift.", "At the level (0/−1) the hole is localised on a pair of Br that were 3.63 Å apart. Its energy is taken from the orbital that it empties, in the distorted cell with that orbital filled, since r²SCAN would spread it out, and moves with the valence-band top from r²SCAN to HSE06. It isn't known whether the defect can turn positive, since no starting structure put a second hole into the first one's distortion.", "At a charge of −1, it has 6 Br at 2.37 to 2.68 Å, where Ti had 6 Br at 2.38 to 2.66 Å. At a charge of 0 the defect has the localised hole. It is shared by two Br, which close from 3.63 to 3.07 Å and hold 49% and 42% of its orbital.", "By these energies the crystal can't form from Br₂ at 1000 K and 1 bar (−1.08 eV for Br), so, of the growths that its competing phases allow, the one that needs the least of that gas is taken, whether or not it is the best. These energies put the crystal 5 meV per atom above its competing phases of other formulas, which is within the functional's error, so it is taken as level with them, which narrows the chemical potentials' range or fixes them.", "At a charge of 0 the defect can capture an electron from the conduction-band bottom, which frees 1.46 eV. The atoms then move, by 5.0 amu^½ Å in mass-weighted distance, and give 0.74 eV to phonons, so the emission peaks at 0.73 eV. Of that relaxation, 0.14 eV is the correction for the cell's size, mostly for the ions' polarisation beyond it. The motion and its forces are only those within the cell. By the forces that set off that motion, the phonons' mean energy is 21 meV, and so the Huang–Rhys factor is 34. That makes the band 0.30 eV wide at half its height in the cold, and 0.47 eV at 300 K. The two states' parabolas cross 0.18 eV up, which is the classical barrier to capture without light. Any error in HSE06's gap passes into these energies. Stiff modes rule the phonons' mean energy, so the Huang–Rhys factor is a lower bound. The electron is taken from its band's edge, though by this method it first traps itself in this crystal, by 0.24 eV, which would lower the zero-phonon line by as much. In our tests in GaN, this method's emission peaks were 0.15 to 0.9 eV too low.", "By this method a hole also traps itself in the perfect crystal, by 0.25 eV, so no more than the rest of its depth binds it to the defect.", "Only the nearest neighbours are listed, so longer bonds may be left out. HSE06 often makes so wide a gap too narrow, by a few tenths of an eV or, in the widest, by over 2 eV, so levels may lie further from one edge or both than is given, and one just inside the true gap may be missed. The edges' error also passes into the formation energies of charged states, and of those with a shallow or localised carrier."]}, "run_times": {"this_property": ["Our DFT code, r²SCAN single point (24 atoms, 12 k-points): 10 s on 4 vCPUs (Intel Xeon).", "Our DFT code, r²SCAN single point (24 atoms, 60 k-points): 14 s on 16 vCPUs (Intel Xeon).", "Our DFT code, r²SCAN single point with band energies, 4 runs (24 atoms): from 10 s (45 k-points, bands at 4 k-points) to 16 s (12 k-points, bands at 55 k-points) on 16 vCPUs, summing to 54 s.", "Our DFT code, HSE06 single point with band energies (24 atoms, 12 k-points, bands at 3 k-points): 2.4 min on 32 vCPUs (Intel Xeon).", "Our DFT code, r²SCAN DFPT Γ-point phonons, permittivity and Born charges with their ground state (24 atoms, 24 k-points, further k-points of its own for the field's response): 94 s on 16 vCPUs (AMD EPYC).", "pydefect, finite-size charge corrections, 17 runs: 2 to 4 s each on 4 vCPUs, summing to 42 s.", "Its runs, timed or not, include those on the perfect crystal, and any on an element, but not those behind its hull of competing phases."]}}